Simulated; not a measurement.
{"material": "amorphous Nb₅₈Si₃₅Ti₇ oxide", "nominal_atomic_percent": {"Nb": 17.63, "O": 69.6, "Si": 10.64, "Ti": 2.13}, "how_its_cells_were_made": "The learned potential PET-MAD-S 1.6 cooled 6 melts of about 102 atoms (starting temperature 3900 to 4500 K) at 85 to 99 K/ps, with its pressure corrected to DFT's, to 45% of their starting temperature, and then to 300 K in a few ps. VASP, in r²SCAN+rVV10 without spin, then relaxed each glass's atoms and volume at 0 K. Springs kept the hot anions from pairing. So fast a quench leaves more disorder than a real glass has, and the composition may really crystallise or unmix.", "cell": "Number 1 of 6. One cell's values scatter about the glass's.", "atoms_in_the_cell": {"Nb": 18, "O": 71, "Si": 11, "Ti": 2}, "structure": {"method": "A learned potential's quench, last relaxed in r²SCAN+rVV10 by our DFT code.", "cubic_cell_side_angstrom": 11.591, "positions_angstrom": {"Nb": [[1.94, 1.69, 10.98], [1.03, 1.03, 4.99], [3.63, 4.85, 11.25], [2.77, 6.79, 4.84], [5.17, 4.75, 8.01], [7.5, 5.45, 5.9], [3.58, 7.79, 9.88], [9.32, 0.14, 4.33], [5.32, 5.75, 2.73], [4.37, 9.36, 3.01], [4.55, 11.43, 5.69], [1.8, 3.7, 6.87], [10.63, 3.24, 8.95], [10.25, 6.72, 5.69], [6.07, 3.13, 4.47], [10.77, 8.96, 2.35], [1.97, 10.28, 0.66], [5.28, 8.08, 7.21]], "O": [[3.35, 6.04, 3.31], [2.47, 3.37, 0.09], [7.31, 6.06, 10.3], [6.96, 10.99, 7.85], [2.04, 10.94, 8.46], [9.17, 5.15, 6.71], [6.94, 4.12, 8.6], [0.57, 9.52, 3.69], [3.4, 0.38, 0.39], [9.2, 9.56, 7.8], [5.77, 4.19, 6.21], [3.05, 8.57, 4.2], [0.93, 0.2, 0.08], [11.1, 0.0, 5.31], [5.38, 11.07, 10.57], [10.1, 2.66, 7.31], [9.47, 4.65, 9.4], [6.48, 6.31, 7.27], [4.66, 3.92, 3.69], [5.06, 10.07, 1.35], [1.07, 1.24, 3.29], [10.46, 7.41, 3.09], [3.59, 3.71, 7.61], [5.89, 0.94, 1.25], [10.73, 5.02, 4.86], [2.45, 8.33, 8.41], [5.14, 8.62, 9.03], [0.84, 7.3, 5.21], [3.09, 1.46, 9.54], [5.32, 10.42, 4.16], [9.51, 8.15, 9.95], [0.63, 9.06, 1.01], [2.72, 10.23, 2.31], [7.77, 0.5, 3.22], [10.42, 7.17, 7.59], [0.59, 4.27, 8.14], [8.47, 6.92, 5.11], [10.44, 8.68, 5.5], [7.24, 1.39, 10.02], [2.18, 5.14, 5.81], [9.7, 2.09, 10.17], [4.3, 6.99, 5.9], [2.96, 9.17, 11.01], [5.21, 7.68, 2.82], [7.23, 8.28, 11.48], [0.6, 2.88, 5.53], [4.71, 4.21, 9.95], [0.59, 2.36, 9.94], [6.9, 2.83, 2.76], [8.25, 10.4, 10.49], [5.52, 1.44, 5.11], [8.4, 1.53, 0.89], [2.56, 6.26, 10.56], [7.8, 3.66, 11.11], [7.98, 3.61, 5.22], [6.98, 8.73, 6.61], [0.02, 9.25, 8.72], [4.93, 6.86, 11.13], [6.6, 5.43, 4.08], [4.47, 4.78, 1.27], [4.48, 9.63, 6.52], [2.88, 0.13, 5.1], [9.8, 2.03, 4.42], [8.32, 10.87, 5.66], [1.94, 1.62, 7.12], [6.64, 6.09, 1.35], [9.53, 9.02, 0.85], [1.25, 9.62, 6.36], [4.31, 0.5, 7.48], [9.89, 10.57, 3.06], [4.29, 6.38, 8.4]], "Si": [[8.66, 8.95, 11.1], [2.85, 0.72, 8.12], [7.91, 10.01, 6.97], [0.41, 8.91, 5.15], [1.42, 9.52, 7.97], [8.3, 2.13, 10.98], [7.23, 1.43, 2.02], [7.87, 4.64, 9.83], [6.54, 6.83, 11.5], [10.18, 8.49, 8.51], [4.95, 11.44, 0.5]], "Ti": [[6.91, 11.27, 9.67], [9.92, 3.49, 5.52]]}}, "density": {"method": "The volume that VASP's r²SCAN+rVV10 gave after the learned potential's quench.", "known_error": "It was 4% from the measured density (root mean square) in 45 oxide glasses and dense films.", "g_per_cm3": 3.43}, "thermal_conductivity": {"method": "Calculated by the harmonic theory of Allen and Feldman, in r²SCAN+rVV10 without spin, by our plane-wave PAW DFT code. That relaxed the cell's atoms again at its volume, to 0.003 eV/Å, and found its force constants by perturbation theory, at 500 eV and Γ. They were interpolated to 4×4×4 wavevectors, with the long-ranged forces of the Born charges. A mode's diffusivity sums its couplings to the others by the heat flux, and we gave that sum's delta function a Gaussian's standard deviation of 1.2 meV, which is four spacings of the lower half of the modes. The modes have Bose–Einstein statistics, and the structure is frozen at every temperature. Anharmonicity, the long free paths of sound waves, any electrons' heat and a film's interfaces are left out.", "known_error": "It usually reads low, and it failed its check on films. For about 55 bulk oxide glasses at room temperature, it gave a median 0.8 of the measured value, and 0.65 to 1.1 for eight in ten. About a quarter of those were measured as diffusivities, which we multiplied by our own heat capacities. For 19 oxide and nitride films the median was 0.8 too, but that range was 0.5 to 1.6, and it predicted the changes between one laboratory's films no better than assuming none. In–Zn and In–Ga–Zn oxides read 0.45 to 0.75, and no oxide of Hf or Zr could be checked. Other temperatures are nearly unchecked, and the cold values can be much lower still, as Si₃N₄'s was at 100 K.", "cautions": ["Some of these results are doubtful; see the notes after them."], "at_300_k_w_per_m_k": 0.743, "along_x_y_and_z_at_300_k_w_per_m_k": [0.731, 0.744, 0.754], "by_temperature_w_per_m_k": {"100 K": 0.391, "150 K": 0.526, "200 K": 0.621, "250 K": 0.69, "300 K": 0.743, "400 K": 0.815, "500 K": 0.858, "600 K": 0.886}, "notes_on_the_results": {"cautions": ["In this cell, some interpolated modes away from Γ are imaginary, and are left out."]}}, "dielectric_response": {"method": "Perturbation theory in r²SCAN+rVV10 by our DFT code, on a shifted 2×2×2 mesh, with the ions' part from the harmonic modes at Γ. One soft mode can dominate that part in a cell.", "known_error": "These weren't themselves checked against measurements. In 356 oxide cells both constants were a median 2% above those of a method in VASP, whose static constant erred by about 25% against measured oxides. That one was 1.6 to 1.8 times too high for five of nine films with much La or Zr, and only 0.4 to 0.6 of the four highest measured constants, those of Nb₂O₅, SrTa₂O₆, LaLuO₃ and a bismuth borate.", "electronic_dielectric_constant": 3.55, "static_dielectric_constant": 14.5, "mean_born_charges_e": {"Nb": 5.85, "O": -2.19, "Si": 3.78, "Ti": 4.48}}, "run_times": ["r²SCAN+rVV10 relaxation, perturbation theory with a field and Allen–Feldman sums in our DFT code (102 atoms): 868 s on 16 vCPUs (AMD EPYC)."]}